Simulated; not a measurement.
{"formula": "CuAsO4", "space_group": "C2/m", "property": "point defect", "of": {"defect": "Mo on As's site"}, "method": {"name": "DD-RSH-CAM supercell at one k-point, with the atoms held where r²SCAN+rVV10 left them after a search in PBEsol, and corrected for its size", "program": "VASP 6.6.1, with our DFT code for the band gap and the permittivities, and pydefect 0.10.1 for the correction", "known_error": "Seventeen donors' levels were 0.19 eV from measured ones on average, but the six deeper than 0.1 eV were 0.4 off and the worst 1.7."}, "notes": ["Charges from +1 to −1 were calculated, in a supercell of 72 atoms whose images lie 9.6 Å apart. There, at one mean-value k-point, away from Γ, VASP relaxed twelve defect structures with PBEsol, and then, with r²SCAN+rVV10, the best at each charge that the defect held. A relaxation stops, often at its first step in the second functional, once it is predicted to gain under 4 meV more in the first or 8 meV in the second, and that gain is counted. One that runs out of steps may have up to 50 meV left. The size correction (after Kumagai and Oba) uses a static permittivity of 4.5 to 18.0 by axis.", "The remaining notes are on the crystal's structure and ground state.", "In our tests on oxides and fluorides of Cu or Ag that is beyond divalent, the gap in r²SCAN+rVV10 was typically 45 to 65% narrower than HSE06's, which may itself be too wide."], "caution": "Some of these results are doubtful; see the notes after them.", "values": {"stable_charges": null, "transition_levels": null}, "structure": {"cell": {"a": 9.242, "b": 2.711, "c": 5.917, "beta": 122.2}, "sites": [["Cu", "2a", 0, 0, 0], ["As", "2d", 0, 0.5, 0.5], ["O", "4i", 0.1514, 0, 0.586], ["O", "4i", 0.4394, 0, 0.1384]], "relaxed_in": "r²SCAN+rVV10", "starting_structure": "a calculated one from the Alexandria database"}, "ground_state": {"method": "r²SCAN+rVV10", "program": "our DFT code", "energy_above_hull_meV_per_atom": 95, "magnetic_order": "none"}, "notes_on_the_results": {"notes": ["VASP then ran DD-RSH-CAM on three of the defect's structures and on the perfect cell, with the atoms held. Those are the states that were stable in r²SCAN or might become so, with any other spin that lay lowest in PBEsol but that neither of the two could hold, and the hybrid hasn't tested any other charge. The valence-band top is the perfect cell's highest level, moved by r²SCAN's step from its k-point to the true top, and the gap of 3.3 eV is DD-RSH-CAM's by our DFT code. DD-RSH-CAM's share of exact exchange falls from 100% at short range to 14% at long range, which is the inverse of the crystal's electronic permittivity, and is half way between at 0.3 Å. In our tests DD-RSH-CAM gives Cu₂O its measured gap, but makes those of CuCl, CuBr and CuI 0.5 to 0.8 eV too wide.", "Its levels in DD-RSH-CAM aren't settled, since not every run finished soundly.", "Counting from the valence-band top, the study from r²SCAN+rVV10's energies, in HSE06's gap of 2.1 eV, has (+1/0) at 1.31 eV. That puts (+1/0) 0.84 eV below HSE06's conduction-band bottom.", "These further numbers aren't settled. By DD-RSH-CAM's own states, at +1 and 0, the charge is 0 throughout the gap.", "The remaining notes are on the crystal's structure and ground state.", "Another structure of this formula, one built by analogy with a form of AuAsO₄, in space group C2/c, lies 16 meV per atom below the crystal."]}, "run_times": {"this_property": ["Our DFT code, r²SCAN DFPT permittivity and Born charges with their ground state (6 atoms, 400 k-points, further k-points of its own for the field's response): 12 s on 16 vCPUs (AMD EPYC).", "Our DFT code, RPA@r²SCAN dielectric matrix at one q-point with its ground state (6 atoms, 9 k-points, 563 empty bands, 150 eV screening cutoff): 11 s on 4 vCPUs (Intel Xeon).", "Our DFT code, DD-RSH-CAM single point (6 atoms, 240 k-points): 47 s on 16 vCPUs (Intel Xeon).", "Our DFT code, DD-RSH-CAM's screened stand-in single point with band energies, 2 runs (6 atoms, 240 k-points): 40 s (bands at 1 k-point) and 57 s (bands at 5 k-points) on 16 vCPUs.", "Our DFT code, r²SCAN single point, 2 runs (6 atoms): 6 s (144 k-points) and 8 s (675 k-points) on 4 vCPUs (AMD EPYC).", "Our DFT code, r²SCAN single point with band energies, 3 runs (6 atoms, 400 k-points): from 7 s (bands at 33 k-points) to 16 s (bands at 498 k-points) on 4 vCPUs (AMD EPYC), summing to 31 s.", "Our DFT code, HSE06 single point with band energies (6 atoms, 240 k-points, bands at 5 k-points): 69 s on 16 vCPUs (AMD EPYC).", "Our DFT code, r²SCAN single point with band energies (6 atoms, 288 k-points, bands at 4 k-points): 8 s on 4 vCPUs (AMD EPYC).", "Our DFT code, r²SCAN DFPT Γ-point phonons, permittivity and Born charges with their ground state (6 atoms, 400 k-points, further k-points of its own for the field's response): 18 s on 16 vCPUs (AMD EPYC).", "pydefect, finite-size charge corrections, 11 runs: 2 to 3 s each on 4 vCPUs (AMD EPYC), summing to 31 s.", "Its runs, timed or not, include those on the perfect crystal, and the semilocal search for the defect's structures."]}}